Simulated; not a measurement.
{"formula": "SrBiCuSe3", "space_group": "P2_1/m", "property": "band gap under pressure", "method": {"name": "r²SCAN+rVV10, from cells of slightly less and more volume with the shape and atoms relaxed, at 0 K", "program": "dft", "known_error": "In our tests of r²SCAN on nine mostly stiff crystals without moments, the gap's dE/d ln V was on average 1.0 eV from the measured one and its dE/dP 7 meV per GPa, though a soft crystal's error per GPa can be many times that."}, "notes": ["The remaining notes are on the crystal's structure and ground state.", "The ground state's two gaps alone don't show whether spin–orbit coupling has inverted the bands.", "r²SCAN+rVV10 puts Cu's and Ag's filled d levels too high, so such a compound's gap is typically 0.6 to 1.1 eV too narrow, and can close.", "With spin–orbit coupling a gap in r²SCAN+rVV10 is usually too narrow, unless the bands are inverted, so it needn't be nearer the real one than the gap without."], "caution": "Some of these results are doubtful; see the notes after them.", "values": {"gap_slope_with_pressure_meV_per_GPa": 68.1, "gap_slope_with_log_volume_eV": -3.28, "least_direct_gap_slope_with_log_volume_eV": -3.4, "hydrostatic_bulk_modulus_GPa": 48.2}, "structure": {"cell": {"a": 8.704, "b": 4.108, "c": 8.971, "beta": 102.7}, "sites": [["Sr", "2e", 0.1774, 0.25, 0.2408], ["Bi", "2e", 0.6671, 0.25, 0.1624], ["Cu", "2e", 0.0724, 0.25, 0.5751], ["Se", "2e", 0.1025, 0.25, 0.8668], ["Se", "2e", 0.5707, 0.25, 0.8261], ["Se", "2e", 0.7842, 0.25, 0.4894]], "relaxed_in": "r²SCAN+rVV10", "starting_structure": "a calculated one from the Alexandria database"}, "ground_state": {"method": "r²SCAN+rVV10", "program": "dft", "energy_above_hull_meV_per_atom": 25, "band_gap_eV": 0.94, "band_gap_with_spin_orbit_eV": 0.35, "magnetic_order": "none"}, "notes_on_the_results": {"notes": ["With 2% less and more volume (steps of 0.02 in ln V), and the shape and atoms relaxed, the pressure changes by +1.01 and −0.92 GPa, which is a bulk modulus of 48.2 GPa. Each 1% of volume changes a by 0.42%, b by 0.24% and c by 0.32%, and the angles too.", "The r²SCAN+rVV10 gap changes by +64 meV when squeezed and by −67 meV when stretched, so dE/d ln V is −3.28 eV and dE/dP is 68.1 meV per GPa.", "The least direct gap changes by +67 meV when squeezed and by −69 meV when stretched, so its dE/d ln V is −3.40 eV and its dE/dP is 70.6 meV per GPa.", "Spin–orbit coupling more than halves the gap in r²SCAN+rVV10, so these values, which leave it out, may be far off."]}, "run_times": {"this_property": ["r²SCAN+rVV10 relaxation in a fixed cell, 9 runs (12 atoms, 140 k-points): from 18 s (3 steps) to 37 s (8 steps) on 16 vCPUs (AMD EPYC), summing to 3.7 min.", "r²SCAN+rVV10 single point with band energies, 3 runs (12 atoms, bands at 47 k-points): from 8 s (36 k-points) to 14 s (72 k-points) on 16 vCPUs (AMD EPYC), summing to 33 s.", "Together these used 69 vCPU-minutes."]}}